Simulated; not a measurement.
{"formula": "GdTi0.5Ga0.5O3", "space_group": "Pnma", "property": "random alloy", "of": {"alloy": "GdTi1-xGaxO3", "x": 0.5}, "method": {"name": "r²SCAN+U (U = 1.4 eV on Ti) on a special quasirandom cell of 80 atoms, at 0 K and without the entropy of mixing; the gap is HSE06's without spin–orbit coupling, from that cell's highest filled level to its lowest empty one", "program": "The DFT code, and icet 4.0 for the arrangement", "known_error": "In our tests on seven magnetic oxides of Ti or V, HSE06's gap was 0.9 to 2.2 eV wider than the measured one."}, "notes": ["The gap is that of one small arrangement, whose outermost levels may lie on a few atoms, so it can differ in a larger cell.", "r²SCAN+U can choose the wrong magnetic order for an end member, or give one to a crystal that really has none.", "The distances are means over each shared site's 6 nearest atoms."], "structure": {"cell": {"a": 5.664, "b": 7.622, "c": 5.355}, "sites": [["Gd", "4c", 0.0682, 0.25, 0.4804], [{"Ti": 0.5, "Ga": 0.5}, "4a", 0, 0, 0], ["O", "4c", 0.4682, 0.25, 0.6059], ["O", "8d", 0.1956, 0.5528, 0.6961]], "relaxed_in": "r²SCAN+U", "starting_structure": "one between the relaxed GdTiO3 and GdGaO3, both begun in the structure of GdTiO3, which is a calculated one from the Materials Project"}, "values": {"band_gap_eV": 2.33, "mixing_energy_meV_per_atom": 4.7, "interaction_parameter_eV_per_shared_site": 0.095, "formation_energy_eV_per_atom": -3.283, "net_spin_moment_μB_per_atom": 1.3, "mean_sizes_of_spin_moments_in_atomic_spheres_μB": {"Gd": 6.84, "Ti": 0.66}, "density_g_per_cm3": 7.59, "volume_Å3_per_atom": 11.56, "volume_above_vegards_law_percent": 0.2, "mean_nearest_neighbour_distances_Å": {"Ti–O": 2.04, "Ga–O": 2.0}}, "ground_state": {"method": "r²SCAN+U", "program": "dft", "energy_above_hull_meV_per_atom": 54}, "notes_on_the_results": {"notes": ["Among measured and predicted phases the hull is of Gd2TiO5 (Pnma), Gd3Ga5O12 (Ia-3d), Gd2Ti2O7 (Fd-3m) and Ga, and lies 49 meV per atom below the end members in this structure, from which the mixing energy is taken.", "The cell's spins were started in the ferrimagnetic order that was found for GdTiO3, with its ions' orbitals filled as in the end members. Another cell, which was started in GdGaO3's order, gave a mixing energy of 7.0 meV per atom, at x = 0.5. No other start was tried, so a lower state may exist, and a real alloy's spins may be disordered. The mixing energy is taken from each end member's own lowest state, which for GdGaO3 is antiferromagnetic.", "Of its spins, 8 of the 8 on Ti ended against the net moment, and none had turned over.", "The structure is the supercell's average, in GdTiO3's symmetry, and the atoms lie up to 0.07 Å from its sites. A learned potential took the relaxation's first steps, and DFT finished it.", "The formation energy is relative to ferromagnetic hcp Gd, α-Ga, Ti's fitted energy and O₂'s fitted energy."]}, "run_times": {"this_property": ["r²SCAN+U single point, 27 runs (20 atoms, spin-polarised): from 12 s (24 k-points, light settings) to 42 s (180 k-points) on 4 vCPUs, summing to 11 min.", "r²SCAN+U single point, 18 runs (spin-polarised): from 9 s to 32 s (both of those: 20 atoms, 36 k-points, light settings) on 16 vCPUs, summing to 5.0 min.", "r²SCAN+U search for the lowest filling of the orbitals, 2 runs (20 atoms, 18 k-points, spin-polarised, light settings): 18 s to 3.8 min each on 4 vCPUs.", "r²SCAN+U relaxation, 2 runs (20 atoms, spin-polarised): 14 s (36 k-points, 6 steps) and 60 s (90 k-points, 8 steps) on 16 vCPUs.", "r²SCAN+U single point with band energies, 3 runs (20 atoms, 180 k-points, spin-polarised): from 13 s (bands at 10 k-points) to 26 s (bands at 73 k-points) on 16 vCPUs (AMD EPYC), summing to 56 s.", "The learned potential PET-OMat, first guess at the structure, which DFT may not use (20 atoms): 9 s on 4 vCPUs (AMD EPYC).", "r²SCAN single point, 12 runs (20 atoms, spin-polarised): from 17 s (36 k-points) to 29 s (36 k-points, light settings) on 4 vCPUs (Intel Xeon), summing to 4.7 min.", "r²SCAN single point, 12 runs (spin-polarised): from 8 s (40 atoms, 18 k-points, light settings) to 57 s (20 atoms, 200 k-points) on 16 vCPUs (Intel Xeon), summing to 4.2 min.", "r²SCAN relaxation, 3 runs (20 atoms, 36 k-points, spin-polarised): from 8 s (5 steps) to 24 s (6 steps) on 16 vCPUs, summing to 42 s.", "r²SCAN single point with band energies, 2 runs (20 atoms, 200 k-points, spin-polarised): 25 s (bands at 73 k-points) and 38 s (bands at 15 k-points) on 16 vCPUs.", "The learned potential PET-OMat, relaxations of the shaken end members, with the choice of their supercell (80 atoms): 24 s on 4 vCPUs (AMD EPYC).", "icet and the learned potential PET-OMat, search for a special quasirandom structure, and its relaxation to start DFT from (80 atoms): 23 s on 4 vCPUs (AMD EPYC).", "r²SCAN+U relaxation, 2 runs (80 atoms, 3×3×3 k-mesh, spin-polarised, 6 steps): 11 min each on 16 vCPUs (Intel Xeon).", "r²SCAN+U single point, 2 runs (80 atoms, 48 k-points, spin-polarised): 4.2 to 13 min each on 16 vCPUs.", "r²SCAN+U single point with band energies, 2 runs (80 atoms, 48 k-points, spin-polarised): 5.1 min (bands at 16 k-points) and 18 min (bands at 37 k-points) on 16 vCPUs.", "HSE06 single point with band energies (80 atoms, 8 k-points, bands at 1 k-point, spin-polarised): 3.3 min on 32 vCPUs (AMD EPYC).", "Together these used 23 vCPU-hours.", "Its runs, timed or not, include those on its pure end members."]}}